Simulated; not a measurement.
{"formula": "KYGeCl6", "space_group": "P-31c", "property": "Bader charges", "method": {"name": "r²SCAN+rVV10, with Bader's analysis of the density", "program": "our DFT code", "known_error": "In our tests on over 100 crystals, our DFT code's and VASP's mean charges of an element differed by 0.01 e in the median, and by about 0.3 e at most, in perchlorates, where our DFT code's match a calculation with all the electrons."}, "notes": ["A Bader charge is not an oxidation state: in a salt it's usually smaller, and in an alloy it also counts how the atoms share the space.", "Our own script averages the atoms' charges, and gives any maximum of the density on a bond between two like atoms of a non-metal or metalloid to those atoms.", "The remaining notes are on the crystal's structure and ground state.", "The gap of a halide in r²SCAN+rVV10 is typically 25 to 35% too narrow, by our tests."], "values": {"mean_charges_e": {"K": 0.88, "Y": 2.18, "Ge": 1.2, "Cl": -0.71}, "mean_basin_volumes_Å3": {"K": 21.7, "Y": 14.0, "Ge": 16.2, "Cl": 35.0}}, "structure": {"cell": {"a": 6.899, "c": 12.992}, "sites": [["K", "2b", 0, 0, 0], ["Y", "2c", "1/3", "2/3", 0.25], ["Ge", "2d", "2/3", "1/3", 0.25], ["Cl", "12i", 0.0023, 0.3701, 0.1348]], "relaxed_in": "r²SCAN+rVV10", "starting_structure": "a calculated one from the Alexandria database"}, "ground_state": {"method": "r²SCAN+rVV10", "program": "our DFT code", "energy_above_hull_meV_per_atom": 41, "magnetic_order": "none"}, "notes_on_the_results": {"notes": ["The basins leave out 2% of the cell, where the density is under 0.001 electrons per bohr³."]}, "run_times": {"this_property": ["Our DFT code, r²SCAN+rVV10 single point with Bader charges (18 atoms, 75 k-points): 44 s on 4 vCPUs (Intel Xeon)."]}}